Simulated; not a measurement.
{"series": "Ions by the loss of Cp from ZrCpFₙ, in the gas", "what_changes": "the number of F ligands, n", "about": "These values are gathered from the members' own records, and the series may have further members that aren't given here. A pair of members is compared in the methods that have both. The methods disagree on it if two put it in opposite orders, each by more than any stated margin, and it's otherwise too close to tell if one is within that margin. Signs are counted likewise. A percentage is null where the mean size is within the margin. Agreement between methods doesn't show that they're right.", "quantities": [{"quantity": "the threshold at 0 K of dissociative attachment, with the electron on what is lost, in eV", "methods_and_checks": ["A threshold is the least energy that an electron has to bring for the parts at rest, with no barrier or resonance calculated, and a negative one means that the step gives out energy. Single points in PySCF, in a triple-zeta basis with diffuse functions (quadruple zeta for CCSD(T)), on ωB97X-D3(BJ) structures, with a shared spin–orbit shift and, unless the value is vertical, zero-point energy. A member may never have been made. Each ion has the lowest form that any start reached. Other isomers weren't searched for, and may lie lower. Thresholds of attachment aren't checked against measurements."], "members": [{"member": "e⁻ + ZrCp → Zr + Cp⁻", "note": "The doublet of ZrCp lies too close to its quartet to be sure of its spin. One determinant may give only part of the spin–orbit lowering of the free Zr, so thresholds that produce it may be too high.", "ωB97M-V": 2.2, "PBE0-D3(BJ)": 2.71, "r²SCAN-D4": 2.6, "B2GP-PLYP-D3(BJ)": 2.26, "CCSD(T)": 2.22}, {"member": "e⁻ + ZrCpF → ZrF + Cp⁻", "note": "The methods disagree on the spin of ZrF: the quartet is lower in PBE0-D3(BJ) and r²SCAN-D4, by up to 0.18 eV. The relaxed ZrF is taken as the doublet in every method. In the reference determinant of B2GP-PLYP-D3(BJ), ZrF is a mixture of spins (⟨S²⟩ is 0.92, against 0.75 for a pure doublet), which makes B2GP-PLYP-D3(BJ) less sure.", "ωB97M-V": 2.77, "PBE0-D3(BJ)": 3.14, "r²SCAN-D4": 2.97, "B2GP-PLYP-D3(BJ)": 2.99, "CCSD(T)": 2.79}, {"member": "e⁻ + ZrCpF2 → ZrF2 + Cp⁻", "note": "The singlet of ZrF2 lies too close to its triplet to be sure of its spin.", "ωB97M-V": 2.91, "PBE0-D3(BJ)": 2.85, "r²SCAN-D4": 2.78, "B2GP-PLYP-D3(BJ)": 2.97, "CCSD(T)": 2.95}, {"member": "e⁻ + ZrCpF3 → ZrF3 + Cp⁻", "ωB97M-V": 2.41, "PBE0-D3(BJ)": 2.36, "r²SCAN-D4": 2.32, "B2GP-PLYP-D3(BJ)": 2.48}], "agreement": {"margin": 0.05, "all methods": {"on_each_member's_sign": {"agree": 4, "disagree": 0}, "on_each_pair's_order": {"agree": 4, "disagree": 2}}, "PBE0-D3(BJ) against ωB97M-V": {"on_each_member's_sign": {"agree": 4, "disagree": 0}, "on_each_pair's_order": {"agree": 4, "disagree": 2}, "mean_difference": 0.192, "mean_absolute_difference_as_percent_of_the_mean_size": 9.6, "mean_absolute_difference_in_changes_between_members_as_percent_of_their_mean_size": 85.5}, "r²SCAN-D4 against ωB97M-V": {"on_each_member's_sign": {"agree": 4, "disagree": 0}, "on_each_pair's_order": {"agree": 4, "disagree": 2}, "mean_difference": 0.095, "mean_absolute_difference_as_percent_of_the_mean_size": 8.0, "mean_absolute_difference_in_changes_between_members_as_percent_of_their_mean_size": 75.5}, "B2GP-PLYP-D3(BJ) against ωB97M-V": {"on_each_member's_sign": {"agree": 4, "disagree": 0}, "on_each_pair's_order": {"agree": 5, "disagree": 0, "too_close_to_tell": 1}, "mean_difference": 0.102, "mean_absolute_difference_as_percent_of_the_mean_size": 4.0, "mean_absolute_difference_in_changes_between_members_as_percent_of_their_mean_size": 19.7}, "CCSD(T) against ωB97M-V": {"on_each_member's_sign": {"agree": 3, "disagree": 0}, "on_each_pair's_order": {"agree": 3, "disagree": 0}, "mean_difference": 0.0267, "mean_absolute_difference_as_percent_of_the_mean_size": 1.0, "mean_absolute_difference_in_changes_between_members_as_percent_of_their_mean_size": 2.8}}}, {"quantity": "the threshold at 0 K of dissociative ionisation, in eV", "methods_and_checks": ["A threshold is the least energy that an electron has to bring for the parts at rest, with no barrier or resonance calculated, and a negative one means that the step gives out energy. Single points in PySCF, in a triple-zeta basis with diffuse functions (quadruple zeta for CCSD(T)), on ωB97X-D3(BJ) structures, with a shared spin–orbit shift and, unless the value is vertical, zero-point energy. A member may never have been made. Each ion has the lowest form that any start reached. Other isomers weren't searched for, and may lie lower. The check that follows covers only the members that are marked as within it. On 16 measured thresholds of dissociative ionisation (of halomethanes, three hydrides and three carbonyls), ωB97M-V is off by a mean of 0.25 eV (2.1%), which passes the limit of 3% that was set beforehand, as do its trends."], "members": [{"member": "e⁻ + ZrCp → Zr⁺ + Cp + 2 e⁻", "note": "The doublet of ZrCp lies too close to its quartet to be sure of its spin. One determinant may give only part of the spin–orbit lowering of the free Zr⁺, so thresholds that produce it may be too high.", "ωB97M-V": 10.54, "PBE0-D3(BJ)": 10.77, "r²SCAN-D4": 10.65, "B2GP-PLYP-D3(BJ)": 10.61, "CCSD(T)": 10.66}, {"member": "e⁻ + ZrCpF → ZrF⁺ + Cp + 2 e⁻", "ωB97M-V": 11.32, "PBE0-D3(BJ)": 11.42, "r²SCAN-D4": 11.31, "B2GP-PLYP-D3(BJ)": 11.53, "CCSD(T)": 11.5}, {"member": "e⁻ + ZrCpF3 → ZrF3⁺ + Cp + 2 e⁻", "ωB97M-V": 12.08, "PBE0-D3(BJ)": 12.01, "r²SCAN-D4": 11.87, "B2GP-PLYP-D3(BJ)": 12.25}], "agreement": {"margin": 0.05, "all methods": {"on_each_member's_sign": {"agree": 3, "disagree": 0}, "on_each_pair's_order": {"agree": 3, "disagree": 0}}, "PBE0-D3(BJ) against ωB97M-V": {"on_each_member's_sign": {"agree": 3, "disagree": 0}, "on_each_pair's_order": {"agree": 3, "disagree": 0}, "mean_difference": 0.0867, "mean_absolute_difference_as_percent_of_the_mean_size": 1.2, "mean_absolute_difference_in_changes_between_members_as_percent_of_their_mean_size": 19.5}, "r²SCAN-D4 against ωB97M-V": {"on_each_member's_sign": {"agree": 3, "disagree": 0}, "on_each_pair's_order": {"agree": 3, "disagree": 0}, "mean_difference": -0.0367, "mean_absolute_difference_as_percent_of_the_mean_size": 1.0, "mean_absolute_difference_in_changes_between_members_as_percent_of_their_mean_size": 20.8}, "B2GP-PLYP-D3(BJ) against ωB97M-V": {"on_each_member's_sign": {"agree": 3, "disagree": 0}, "on_each_pair's_order": {"agree": 3, "disagree": 0}, "mean_difference": 0.15, "mean_absolute_difference_as_percent_of_the_mean_size": 1.3, "mean_absolute_difference_in_changes_between_members_as_percent_of_their_mean_size": 9.1}, "CCSD(T) against ωB97M-V": {"on_each_member's_sign": {"agree": 2, "disagree": 0}, "on_each_pair's_order": {"agree": 1, "disagree": 0}, "mean_difference": 0.15, "mean_absolute_difference_as_percent_of_the_mean_size": 1.4, "mean_absolute_difference_in_changes_between_members_as_percent_of_their_mean_size": 7.7}}}, {"quantity": "the threshold at 0 K of dissociative attachment, with the electron on what remains, in eV", "methods_and_checks": ["A threshold is the least energy that an electron has to bring for the parts at rest, with no barrier or resonance calculated, and a negative one means that the step gives out energy. Single points in PySCF, in a triple-zeta basis with diffuse functions (quadruple zeta for CCSD(T)), on ωB97X-D3(BJ) structures, with a shared spin–orbit shift and, unless the value is vertical, zero-point energy. A member may never have been made. Each ion has the lowest form that any start reached. Other isomers weren't searched for, and may lie lower. Thresholds of attachment aren't checked against measurements."], "members": [{"member": "e⁻ + ZrCp → Zr⁻ + Cp", "note": "The doublet of ZrCp lies too close to its quartet to be sure of its spin. One determinant may give only part of the spin–orbit lowering of the free Zr⁻, so thresholds that produce it may be too high.", "ωB97M-V": 3.69, "PBE0-D3(BJ)": 3.84, "r²SCAN-D4": 3.62, "B2GP-PLYP-D3(BJ)": 3.9, "CCSD(T)": 3.72}, {"member": "e⁻ + ZrCpF → ZrF⁻ + Cp", "note": "In the reference determinant of B2GP-PLYP-D3(BJ), ZrF⁻ is a mixture of spins (⟨S²⟩ is 2.21, against 2.00 for a pure triplet), which makes B2GP-PLYP-D3(BJ) less sure.", "ωB97M-V": 3.77, "PBE0-D3(BJ)": 3.87, "r²SCAN-D4": 3.81, "B2GP-PLYP-D3(BJ)": 4.12, "CCSD(T)": 3.82}, {"member": "e⁻ + ZrCpF3 → ZrF3⁻ + Cp", "ωB97M-V": 3.18, "PBE0-D3(BJ)": 3.19, "r²SCAN-D4": 3.19, "B2GP-PLYP-D3(BJ)": 3.3}], "agreement": {"margin": 0.05, "all methods": {"on_each_member's_sign": {"agree": 3, "disagree": 0}, "on_each_pair's_order": {"agree": 2, "disagree": 0, "too_close_to_tell": 1}}, "PBE0-D3(BJ) against ωB97M-V": {"on_each_member's_sign": {"agree": 3, "disagree": 0}, "on_each_pair's_order": {"agree": 2, "disagree": 0, "too_close_to_tell": 1}, "mean_difference": 0.0867, "mean_absolute_difference_as_percent_of_the_mean_size": 2.4, "mean_absolute_difference_in_changes_between_members_as_percent_of_their_mean_size": 23.7}, "r²SCAN-D4 against ωB97M-V": {"on_each_member's_sign": {"agree": 3, "disagree": 0}, "on_each_pair's_order": {"agree": 3, "disagree": 0}, "mean_difference": -0.00667, "mean_absolute_difference_as_percent_of_the_mean_size": 1.1, "mean_absolute_difference_in_changes_between_members_as_percent_of_their_mean_size": 18.6}, "B2GP-PLYP-D3(BJ) against ωB97M-V": {"on_each_member's_sign": {"agree": 3, "disagree": 0}, "on_each_pair's_order": {"agree": 3, "disagree": 0}, "mean_difference": 0.227, "mean_absolute_difference_as_percent_of_the_mean_size": 6.4, "mean_absolute_difference_in_changes_between_members_as_percent_of_their_mean_size": 39.0}, "CCSD(T) against ωB97M-V": {"on_each_member's_sign": {"agree": 2, "disagree": 0}, "on_each_pair's_order": {"agree": 1, "disagree": 0}, "mean_difference": 0.04, "mean_absolute_difference_as_percent_of_the_mean_size": 1.1, "mean_absolute_difference_in_changes_between_members_as_percent_of_their_mean_size": 25.0}}}]}